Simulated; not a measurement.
{"formula": "ScPdBi", "space_group": "F-43m", "property": "lattice thermal conductivity", "of": {"temperature_K": 300}, "method": {"name": "the phonons' Boltzmann equation with three-phonon, four-phonon and isotope scattering, and wave-like tunnelling between branches, on forces from r²SCAN", "program": "The DFT code, phono3py 4.13 and FourPhonon 1.3, with our own scripts for the force constants", "known_error": "In our test of r²SCAN near 300 K on 44 crystals that are bonded in three dimensions, it lay typically 13% above single crystals' measured values and 50% above polycrystals', and one in ten was off by a factor of 2."}, "notes": ["The crystal is taken as perfectly ordered, and any mixing of its elements on one kind of site, as in a solid solution, would usually lower the conductivity, and greatly if their masses differ widely.", "The conductivity is a mean over directions, for the perfect lattice as it is at 0 K, whether or not that survives to this temperature.", "The force constants were fitted to the forces in 78 randomly displaced supercells, without the long-range forces of Born charges, for which the crystal's gap in r²SCAN is too narrow.", "The strongest bonds set the cubic forces' share, which says little of a loosely held atom.", "The carriers' medians are weighted by the heat that each mode carries, and that of the free path needn't be the product of the other two. These medians follow whichever modes still carry the heat, so more scattering can raise them.", "Branches are counted from the lowest at each wavevector.", "The phonons' mesh has 4,913 wavevectors, and a listed mode's share of the heat is that of all its equivalent wavevectors together. The modes nearest Γ also stand for the longer waves that the mesh misses, so their shares, and those of the lowest frequencies, depend on the mesh.", "Tunnelling between branches is in the conductivity, and is left out of the shares of the heat and of the medians.", "The grains' walls are taken to scatter every phonon.", "Wavevectors q are in the reciprocal axes of the conventional cell.", "The vibrations are calculated without spin–orbit coupling, which can shift them with such heavy atoms.", "The remaining notes are on the crystal's structure and ground state.", "The ground state's two gaps alone don't show whether spin–orbit coupling has inverted the bands.", "Without spin–orbit coupling, the gap in r²SCAN of a compound of Pb, Bi or Po can be far wider than the real one, as it is in PbTe and Bi₂Te₃."], "structure": {"cell": {"a": 6.469}, "sites": [["Sc", "4a", 0, 0, 0], ["Pd", "4c", 0.25, 0.25, 0.25], ["Bi", "4b", 0.5, 0.5, 0.5]], "relaxed_in": "r²SCAN", "starting_structure": "a calculated one from the Materials Project"}, "values": {"conductivity_W_per_m_K": 9.2, "isotopically_pure_conductivity_W_per_m_K": 9.2, "conductivity_in_100_nm_grains_W_per_m_K": 4.6, "frequency_below_which_heat_is_carried_in_100_nm_grains_cm-1": {"50%": 58, "90%": 97}, "percent_of_heat_by_the_lowest_three_branches_in_100_nm_grains": 91, "lattice_thermal_diffusivity_mm2_per_s": 5.2, "isochoric_heat_capacity_MJ_per_m3_K": 1.76, "heat_carriers": {"median_free_path_nm": 77, "median_speed_km_per_s": 2.0, "median_lifetime_ps": 34, "percent_of_heat_capacity_that_carries_half_the_heat": 1.3}, "frequency_below_which_heat_is_carried_cm-1": {"50%": 42, "90%": 85}, "percent_of_heat_by_frequency_cm-1": {"0 to 20": 14, "20 to 30": 19, "30 to 40": 11, "40 to 50": 15, "50 to 60": 11, "60 to 70": 11, "70 to 80": 7, "80 to 90": 5, "90 to 100": 3, "over 100": 5}, "percent_of_heat_by_branch": {"1": 26, "2": 30, "3": 39, "4": 1, "5": 0, "6": 1, "7 to 9": 3}, "modes_that_carry_the_most_heat": [{"branch": 3, "at": "q = (1/17, 1/17, 1/17)", "equivalent_wavevectors": 8, "frequency_cm-1": 22, "speed_km_per_s": 4.2, "lifetime_ps": 230, "percent_of_heat": 7.9}, {"branch": 3, "at": "q = (3/17, 1/17, 1/17)", "equivalent_wavevectors": 24, "frequency_cm-1": 41, "speed_km_per_s": 3.8, "lifetime_ps": 64, "percent_of_heat": 4.0}, {"branch": 1, "at": "q = (1/17, 1/17, 1/17)", "equivalent_wavevectors": 8, "frequency_cm-1": 11, "speed_km_per_s": 2.0, "lifetime_ps": 400, "percent_of_heat": 3.2}, {"branch": 2, "at": "q = (1/17, 1/17, 1/17)", "equivalent_wavevectors": 8, "frequency_cm-1": 11, "speed_km_per_s": 2.0, "lifetime_ps": 400, "percent_of_heat": 3.2}, {"branch": 3, "at": "q = (2/17, 0, 0)", "equivalent_wavevectors": 6, "frequency_cm-1": 24, "speed_km_per_s": 3.9, "lifetime_ps": 140, "percent_of_heat": 3.1}, {"branch": 1, "at": "q = (2/17, 0, 0)", "equivalent_wavevectors": 6, "frequency_cm-1": 14, "speed_km_per_s": 2.2, "lifetime_ps": 380, "percent_of_heat": 2.6}, {"branch": 2, "at": "q = (2/17, 0, 0)", "equivalent_wavevectors": 6, "frequency_cm-1": 14, "speed_km_per_s": 2.2, "lifetime_ps": 380, "percent_of_heat": 2.6}, {"branch": 3, "at": "q = (2/17, 2/17, 0)", "equivalent_wavevectors": 12, "frequency_cm-1": 35, "speed_km_per_s": 3.9, "lifetime_ps": 71, "percent_of_heat": 2.5}], "heat_capacity_weighted_anharmonic_linewidth_percent_of_frequency": 0.66, "cubic_forces_at_classical_thermal_displacements_percent_of_harmonic": 18, "four_phonon_percent_of_heat_carrying_phonons_scattering": 6, "tunnelling_percent_of_conductivity": 1}, "ground_state": {"method": "r²SCAN", "program": "dft", "energy_above_hull_meV_per_atom": 0, "magnetic_order": "none"}, "notes_on_the_results": {"notes": ["The conductivity would be 7% higher without four-phonon scattering, and 2% lower in the relaxation-time approximation.", "Our own correction for the longest sound waves, which phono3py's mesh samples poorly, gives 11% of the conductivity.", "By the fitted force constants, the lowest optical mode at Γ is 148 cm⁻¹, with 55% of its kinetic energy on Pd and 40% on Bi; and the lowest mode of the waves that double the cell, at L, is 63 cm⁻¹, moving the atoms mostly across the wavevector, with 60% of its kinetic energy on Bi and 36% on Pd. A mode can be low because its atoms are heavy, so these shares needn't show which atom is held most loosely.", "A separate calculation of its harmonic spectrum, by frozen waves, found no imaginary mode at its own wavevectors."]}, "run_times": {"this_property": ["Drawing of randomly displaced supercells: 1 s on 4 vCPUs (AMD EPYC).", "r²SCAN single point, 76 runs: from 12 s (24 atoms, 3×3×3 k-mesh) to 53 s (30 atoms, 80 k-points) on 16 vCPUs (AMD EPYC), summing to 28 min.", "r²SCAN single point, 6 runs (18 atoms, 36 k-points): 27 to 41 s each on 4 vCPUs (AMD EPYC), summing to 3.3 min.", "phono3py and FourPhonon, phonon Boltzmann transport with three-phonon scattering and randomly sampled four-phonon processes, after a fit of force constants to given forces (3 atoms, 4,913 three-phonon q-points): 80 s on 16 vCPUs (AMD EPYC).", "Together these used 8.0 vCPU-hours."]}}